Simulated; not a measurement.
{"material": "amorphous La₀.₇Al₀.₃O₁.₅ on GaN", "family": "amorphous insulators on GaN and silicon carbide", "design": {"channel": "GaN", "host": "La", "guest": "Al", "share": 0.3, "nitrogen": 0}, "what": "one periodic stack of amorphous La₀.₇Al₀.₃O₁.₅ and GaN(0001), with two interfaces", "formula": "Al12Ga120La28H18N120O69", "method": "Quenched from the melt with the learned potential PET-MAD, and partly relaxed in r²SCAN with the channel's inner planes held. The barriers use this stack's line-up, HSE06 edges for the channel, and dielectric-dependent PBE0 edges for the vibrating glass. The channel is two mirrored halves, whose backs are capped with hydrogen and face each other across a gap.", "check_against_measurements": {"summary": "Barriers for holes were compared with 18 photoemission values from three groups, mostly of simple oxides on GaN. A change of insulator within one group's values was 0.63 eV off, against 1.03 eV for predicting no change, but among the metal oxides alone it was hardly better than predicting no change. Barriers for electrons failed the same check (1.6 eV off, no better than no change), and oxynitrides, the interface's own dipole and the other properties are unchecked.", "properties": {"barrier for holes": {"bar": "missed, with an error in a change of 0.63 eV, where 0.5 was allowed and predicting no change gives 1.03", "least_change_taken_as_resolved": "0.65 eV"}}, "failed": {"barrier for electrons": "an error in a change of 1.63 eV, against a bar of 0.50 and 1.60 for predicting no change"}}, "known_limit": "Against 12 measured cases on GaN and SiC, ten of this method's conduction edges were within about 0.8 eV, as often high as low. MgO's was about 3 eV too low, and that of an oxide of Al and Ti 1.5 eV too high. So a change in the barrier for electrons between insulators was no better than predicting none.", "caveats": ["By our own rule, a cell is partly crystallised if its cations' strongest Bragg peak is over half a perfect crystal's. Glassy ones have 0.15 to 0.4 of it, and some lie between.", "The hybrid's gaps of these glasses can miss those of real films by about 2 eV either way. Silica's is 9.9 eV against a measured 8.9 (Afanas'ev and Stesmans, 2000), and MgO's barriers on GaN are 2.3 eV for holes and 0.1 for electrons, against a measured 1.2 and 2.8 (Supardan and colleagues, 2019)."], "against_photoemission": "This very pair wasn't compared. In the check's La₂O₃ on GaN, the barrier for holes is 0.97 eV below one group's measured value. This design may miss by another amount.", "quench_ps": 13.8, "partly_crystallised": false, "strongest_bragg_peak_of_the_cations": 0.286, "barriers_ev": {"electrons": 1.96, "holes": 0.392}, "r2scan_gap_at_one_k_point_ev": 2.326, "largest_force_left_ev_angstrom": 0.083, "structure_from_learned_potential": {"lattice_angstrom": [[9.567, 5.524, 0.0], [-9.567, 5.524, 0.0], [0.0, 0.0, 46.648]], "sites_fractional": [["Ga", 0.0002, 0.5005, 0.6023], ["Ga", 0.1661, 0.8303, 0.6007], ["Ga", 0.9971, 0.0025, 0.6], ["Ga", 0.1784, 0.339, 0.6046], ["Ga", 0.3316, 0.6728, 0.6024], ["Ga", 0.3283, 0.1613, 0.6008], ["Ga", 0.4973, 0.4976, 0.5922], ["Ga", 0.6674, 0.8345, 0.6015], ["Ga", 0.4995, 0.0008, 0.6047], ["Ga", 0.6669, 0.3407, 0.6028], ["Ga", 0.835, 0.6677, 0.5919], ["Ga", 0.8352, 0.1688, 0.6046], ["N", 0.1641, 0.6653, 0.5872], ["N", 0.3334, 0.9977, 0.5876], ["N", 0.1658, 0.1698, 0.5877], ["N", 0.3353, 0.507, 0.5871], ["N", 0.5015, 0.8362, 0.5885], ["N", 0.4957, 0.3294, 0.5873], ["N", 0.666, 0.6654, 0.586], ["N", 0.8311, 0.0019, 0.5877], ["N", 0.6677, 0.1716, 0.59], ["N", 0.834, 0.5002, 0.5866], ["N", 0.0007, 0.8359, 0.5864], ["N", 0.0057, 0.3341, 0.59], ["Ga", 0.1662, 0.6662, 0.5457], ["Ga", 0.3344, 0.9995, 0.546], ["Ga", 0.1669, 0.1682, 0.5459], ["Ga", 0.3302, 0.5006, 0.5449], ["Ga", 0.4996, 0.8343, 0.5465], ["Ga", 0.4997, 0.3301, 0.5447], ["Ga", 0.6664, 0.6685, 0.5433], ["Ga", 0.833, 0.0013, 0.546], ["Ga", 0.6668, 0.1661, 0.5473], ["Ga", 0.8337, 0.4972, 0.5446], ["Ga", 0.003, 0.8362, 0.5443], ["Ga", 0.0006, 0.3324, 0.5472], ["N", 0.0, 0.5, 0.5321], ["N", 0.1667, 0.8333, 0.5321], ["N", 0.0, 0.0, 0.5321], ["N", 0.1667, 0.3333, 0.5321], ["N", 0.3333, 0.6667, 0.5321], ["N", 0.3333, 0.1667, 0.5321], ["N", 0.5, 0.5, 0.5321], ["N", 0.6667, 0.8333, 0.5321], ["N", 0.5, 0.0, 0.5321], ["N", 0.6667, 0.3333, 0.5321], ["N", 0.8333, 0.6667, 0.5321], ["N", 0.8333, 0.1667, 0.5321], ["Ga", 0.0, 0.5, 0.4901], ["Ga", 0.1667, 0.8333, 0.4901], ["Ga", 0.0, 0.0, 0.4901], ["Ga", 0.1667, 0.3333, 0.4901], ["Ga", 0.3333, 0.6667, 0.4901], ["Ga", 0.3333, 0.1667, 0.4901], ["Ga", 0.5, 0.5, 0.4901], ["Ga", 0.6667, 0.8333, 0.4901], ["Ga", 0.5, 0.0, 0.4901], ["Ga", 0.6667, 0.3333, 0.4901], ["Ga", 0.8333, 0.6667, 0.4901], ["Ga", 0.8333, 0.1667, 0.4901], ["N", 0.1667, 0.6667, 0.4764], ["N", 0.3333, 1.0, 0.4764], ["N", 0.1667, 0.1667, 0.4764], ["N", 0.3333, 0.5, 0.4764], ["N", 0.5, 0.8333, 0.4764], ["N", 0.5, 0.3333, 0.4764], ["N", 0.6667, 0.6667, 0.4764], ["N", 0.8333, 1.0, 0.4764], ["N", 0.6667, 0.1667, 0.4764], ["N", 0.8333, 0.5, 0.4764], ["N", 0.0, 0.8333, 0.4764], ["N", 1.0, 0.3333, 0.4764], ["Ga", 0.1667, 0.6667, 0.4345], ["Ga", 0.3333, 1.0, 0.4345], ["Ga", 0.1667, 0.1667, 0.4345], ["Ga", 0.3333, 0.5, 0.4345], ["Ga", 0.5, 0.8333, 0.4345], ["Ga", 0.5, 0.3333, 0.4345], ["Ga", 0.6667, 0.6667, 0.4345], ["Ga", 0.8333, 1.0, 0.4345], ["Ga", 0.6667, 0.1667, 0.4345], ["Ga", 0.8333, 0.5, 0.4345], ["Ga", 0.0, 0.8333, 0.4345], ["Ga", 1.0, 0.3333, 0.4345], ["N", 0.0, 0.5, 0.4207], ["N", 0.1667, 0.8333, 0.4207], ["N", 0.0, 0.0, 0.4207], ["N", 0.1667, 0.3333, 0.4207], ["N", 0.3333, 0.6667, 0.4207], ["N", 0.3333, 0.1667, 0.4207], ["N", 0.5, 0.5, 0.4207], ["N", 0.6667, 0.8333, 0.4207], ["N", 0.5, 0.0, 0.4207], ["N", 0.6667, 0.3333, 0.4207], ["N", 0.8333, 0.6667, 0.4207], ["N", 0.8333, 0.1667, 0.4207], ["Ga", 0.0, 0.5, 0.3788], ["Ga", 0.1667, 0.8333, 0.3788], ["Ga", 0.0, 0.0, 0.3788], ["Ga", 0.1667, 0.3333, 0.3788], ["Ga", 0.3333, 0.6667, 0.3788], ["Ga", 0.3333, 0.1667, 0.3788], ["Ga", 0.5, 0.5, 0.3788], ["Ga", 0.6667, 0.8333, 0.3788], ["Ga", 0.5, 0.0, 0.3788], ["Ga", 0.6667, 0.3333, 0.3788], ["Ga", 0.8333, 0.6667, 0.3788], ["Ga", 0.8333, 0.1667, 0.3788], ["N", 0.1667, 0.6667, 0.3651], ["N", 0.3333, 1.0, 0.3651], ["N", 0.1667, 0.1667, 0.3651], ["N", 0.3333, 0.5, 0.3651], ["N", 0.5, 0.8333, 0.3651], ["N", 0.5, 0.3333, 0.3651], ["N", 0.6667, 0.6667, 0.3651], ["N", 0.8333, 1.0, 0.3651], ["N", 0.6667, 0.1667, 0.3651], ["N", 0.8333, 0.5, 0.3651], ["N", 0.0, 0.8333, 0.3651], ["N", 1.0, 0.3333, 0.3651], ["H", 0.3333, 1.0, 0.3432], ["H", 0.1667, 0.1667, 0.3432], ["H", 0.3333, 0.5, 0.3432], ["H", 0.5, 0.8333, 0.3432], ["H", 0.6667, 0.6667, 0.3432], ["H", 0.6667, 0.1667, 0.3432], ["H", 0.8333, 0.5, 0.3432], ["H", 0.0, 0.8333, 0.3432], ["H", 1.0, 0.3333, 0.3432], ["Ga", 0.0016, 0.4974, 0.0], ["Ga", 0.1626, 0.8298, 0.0005], ["Ga", 0.9985, 0.9936, 0.9991], ["Ga", 0.1679, 0.3302, 0.007], ["Ga", 0.3319, 0.6669, 0.9987], ["Ga", 0.3395, 0.1665, 0.9942], ["Ga", 0.4976, 0.498, 0.0039], ["Ga", 0.6656, 0.8309, 0.001], ["Ga", 0.5043, 0.9988, 0.9991], ["Ga", 0.6738, 0.3279, 0.999], ["Ga", 0.8278, 0.6599, 0.003], ["Ga", 0.8361, 0.1627, 0.001], ["N", 0.1673, 0.6646, 0.0137], ["N", 0.3335, 0.9996, 0.0115], ["N", 0.1703, 0.1629, 0.0118], ["N", 0.3297, 0.5004, 0.0151], ["N", 0.4977, 0.8301, 0.0139], ["N", 0.5032, 0.3296, 0.0123], ["N", 0.6647, 0.6645, 0.0156], ["N", 0.8343, 0.996, 0.0141], ["N", 0.6701, 0.1629, 0.0142], ["N", 0.8349, 0.4946, 0.0145], ["N", 0.9973, 0.8303, 0.0145], ["N", 0.0017, 0.3323, 0.0142], ["Ga", 0.1672, 0.6666, 0.0555], ["Ga", 0.3339, 0.0005, 0.0544], ["Ga", 0.1678, 0.164, 0.0556], ["Ga", 0.3339, 0.5021, 0.0571], ["Ga", 0.4996, 0.8332, 0.0555], ["Ga", 0.5004, 0.3313, 0.0549], ["Ga", 0.6671, 0.6673, 0.0568], ["Ga", 0.8334, 0.9991, 0.0558], ["Ga", 0.6666, 0.1661, 0.0557], ["Ga", 0.8331, 0.4986, 0.056], ["Ga", 1.0, 0.8332, 0.056], ["Ga", 0.9988, 0.3336, 0.0567], ["N", 0.0, 0.5, 0.0694], ["N", 0.1667, 0.8333, 0.0694], ["N", 0.0, 0.0, 0.0694], ["N", 0.1667, 0.3333, 0.0694], ["N", 0.3333, 0.6667, 0.0694], ["N", 0.3333, 0.1667, 0.0694], ["N", 0.5, 0.5, 0.0694], ["N", 0.6667, 0.8333, 0.0694], ["N", 0.5, 0.0, 0.0694], ["N", 0.6667, 0.3333, 0.0694], ["N", 0.8333, 0.6667, 0.0694], ["N", 0.8333, 0.1667, 0.0694], ["Ga", 0.0, 0.5, 0.1114], ["Ga", 0.1667, 0.8333, 0.1114], ["Ga", 0.0, 0.0, 0.1114], ["Ga", 0.1667, 0.3333, 0.1114], ["Ga", 0.3333, 0.6667, 0.1114], ["Ga", 0.3333, 0.1667, 0.1114], ["Ga", 0.5, 0.5, 0.1114], ["Ga", 0.6667, 0.8333, 0.1114], ["Ga", 0.5, 0.0, 0.1114], ["Ga", 0.6667, 0.3333, 0.1114], ["Ga", 0.8333, 0.6667, 0.1114], ["Ga", 0.8333, 0.1667, 0.1114], ["N", 0.1667, 0.6667, 0.1251], ["N", 0.3333, 1.0, 0.1251], ["N", 0.1667, 0.1667, 0.1251], ["N", 0.3333, 0.5, 0.1251], ["N", 0.5, 0.8333, 0.1251], ["N", 0.5, 0.3333, 0.1251], ["N", 0.6667, 0.6667, 0.1251], ["N", 0.8333, 1.0, 0.1251], ["N", 0.6667, 0.1667, 0.1251], ["N", 0.8333, 0.5, 0.1251], ["N", 0.0, 0.8333, 0.1251], ["N", 1.0, 0.3333, 0.1251], ["Ga", 0.1667, 0.6667, 0.167], ["Ga", 0.3333, 1.0, 0.167], ["Ga", 0.1667, 0.1667, 0.167], ["Ga", 0.3333, 0.5, 0.167], ["Ga", 0.5, 0.8333, 0.167], ["Ga", 0.5, 0.3333, 0.167], ["Ga", 0.6667, 0.6667, 0.167], ["Ga", 0.8333, 1.0, 0.167], ["Ga", 0.6667, 0.1667, 0.167], ["Ga", 0.8333, 0.5, 0.167], ["Ga", 0.0, 0.8333, 0.167], ["Ga", 1.0, 0.3333, 0.167], ["N", 0.0, 0.5, 0.1808], ["N", 0.1667, 0.8333, 0.1808], ["N", 0.0, 0.0, 0.1808], ["N", 0.1667, 0.3333, 0.1808], ["N", 0.3333, 0.6667, 0.1808], ["N", 0.3333, 0.1667, 0.1808], ["N", 0.5, 0.5, 0.1808], ["N", 0.6667, 0.8333, 0.1808], ["N", 0.5, 0.0, 0.1808], ["N", 0.6667, 0.3333, 0.1808], ["N", 0.8333, 0.6667, 0.1808], ["N", 0.8333, 0.1667, 0.1808], ["Ga", 0.0, 0.5, 0.2227], ["Ga", 0.1667, 0.8333, 0.2227], ["Ga", 0.0, 0.0, 0.2227], ["Ga", 0.1667, 0.3333, 0.2227], ["Ga", 0.3333, 0.6667, 0.2227], ["Ga", 0.3333, 0.1667, 0.2227], ["Ga", 0.5, 0.5, 0.2227], ["Ga", 0.6667, 0.8333, 0.2227], ["Ga", 0.5, 0.0, 0.2227], ["Ga", 0.6667, 0.3333, 0.2227], ["Ga", 0.8333, 0.6667, 0.2227], ["Ga", 0.8333, 0.1667, 0.2227], ["N", 0.1667, 0.6667, 0.2364], ["N", 0.3333, 1.0, 0.2364], ["N", 0.1667, 0.1667, 0.2364], ["N", 0.3333, 0.5, 0.2364], ["N", 0.5, 0.8333, 0.2364], ["N", 0.5, 0.3333, 0.2364], ["N", 0.6667, 0.6667, 0.2364], ["N", 0.8333, 1.0, 0.2364], ["N", 0.6667, 0.1667, 0.2364], ["N", 0.8333, 0.5, 0.2364], ["N", 0.0, 0.8333, 0.2364], ["N", 1.0, 0.3333, 0.2364], ["H", 0.3333, 1.0, 0.2583], ["H", 0.1667, 0.1667, 0.2583], ["H", 0.3333, 0.5, 0.2583], ["H", 0.5, 0.8333, 0.2583], ["H", 0.6667, 0.6667, 0.2583], ["H", 0.6667, 0.1667, 0.2583], ["H", 0.8333, 0.5, 0.2583], ["H", 0.0, 0.8333, 0.2583], ["H", 1.0, 0.3333, 0.2583], ["O", 0.3595, 0.1848, 0.9546], ["O", 0.0641, 0.1262, 0.7464], ["La", 0.2452, 0.1675, 0.9054], ["Al", 0.1595, 0.0137, 0.8118], ["La", 0.3214, 0.2577, 0.6818], ["La", 0.107, 0.4456, 0.6715], ["O", 0.4713, 0.7363, 0.8531], ["O", 0.8249, 0.1057, 0.7166], ["Al", 0.3033, 0.6551, 0.8675], ["Al", 0.008, 0.214, 0.7232], ["La", 0.6613, 0.2104, 0.6686], ["O", 0.4297, 0.2683, 0.7679], ["O", 0.9902, 0.9902, 0.9596], ["O", 0.5701, 0.0296, 0.8106], ["O", 0.6361, 0.6053, 0.8197], ["O", 0.2694, 0.4855, 0.8769], ["O", 0.1871, 0.6567, 0.8416], ["O", 0.1735, 0.9967, 0.6883], ["O", 0.5967, 0.8887, 0.7556], ["La", 0.2705, 0.3485, 0.7724], ["La", 0.8667, 0.6824, 0.8023], ["O", 0.8606, 0.8531, 0.7675], ["O", 0.9808, 0.5016, 0.6409], ["Al", 0.9522, 0.0344, 0.7759], ["Al", 0.7495, 0.0925, 0.8102], ["Al", 0.145, 0.9804, 0.6517], ["O", 0.2958, 0.133, 0.6393], ["O", 0.4699, 0.5048, 0.9654], ["O", 0.3377, 0.0946, 0.8221], ["O", 0.8722, 0.1732, 0.9624], ["O", 0.1036, 0.1556, 0.8685], ["O", 0.8605, 0.2612, 0.8249], ["La", 0.8897, 0.9667, 0.8602], ["La", 0.6489, 0.7246, 0.7329], ["Al", 0.9688, 0.1182, 0.942], ["O", 0.6798, 0.7986, 0.6389], ["O", 0.7383, 0.4636, 0.7771], ["O", 0.2454, 0.3804, 0.6421], ["La", 0.8297, 0.9722, 0.6726], ["Al", 0.4952, 0.6599, 0.9491], ["O", 0.1278, 0.8006, 0.9616], ["O", 0.8195, 0.6362, 0.9637], ["O", 0.4627, 0.3466, 0.8936], ["O", 0.3474, 0.3854, 0.8195], ["O", 0.858, 0.0266, 0.9126], ["La", 0.8787, 0.6044, 0.6719], ["La", 0.5412, 0.3512, 0.8129], ["O", 0.2339, 0.6915, 0.898], ["O", 0.5622, 0.6369, 0.9166], ["La", 0.4056, 0.0071, 0.7721], ["O", 0.3022, 0.8698, 0.7309], ["O", 0.3303, 0.7638, 0.7893], ["O", 0.5126, 0.4869, 0.7009], ["La", 0.9048, 0.3845, 0.7742], ["La", 0.3103, 0.8395, 0.6776], ["O", 0.7984, 0.7493, 0.8781], ["La", 0.1041, 0.4562, 0.9181], ["O", 0.997, 0.9798, 0.6391], ["O", 0.1234, 0.2666, 0.9316], ["O", 0.0607, 0.384, 0.7365], ["La", 0.3292, 0.8828, 0.9305], ["La", 0.8117, 0.7948, 0.9278], ["La", 0.4851, 0.632, 0.6653], ["O", 0.0907, 0.2338, 0.6904], ["Al", 0.7126, 0.0618, 0.7466], ["O", 0.6665, 0.383, 0.6405], ["O", 0.4295, 0.5844, 0.7606], ["O", 0.0773, 0.6817, 0.6979], ["La", 0.6095, 0.3622, 0.7317], ["La", 0.4594, 0.0354, 0.8559], ["O", 0.0724, 0.1143, 0.805], ["O", 0.7586, 0.9475, 0.8216], ["O", 0.7904, 0.4113, 0.6988], ["O", 0.0422, 0.6277, 0.781], ["La", 0.0708, 0.8679, 0.7299], ["O", 0.8531, 0.775, 0.7023], ["O", 0.6858, 0.3125, 0.9596], ["O", 0.5237, 0.0026, 0.9602], ["O", 0.1437, 0.8293, 0.64], ["O", 0.3179, 0.6737, 0.6412], ["O", 0.3052, 0.6189, 0.6959], ["O", 0.5261, 0.007, 0.9], ["La", 0.1308, 0.3333, 0.8405], ["O", 0.8783, 0.5309, 0.8391], ["O", 0.4827, 0.1949, 0.6976], ["O", 0.0051, 0.5086, 0.9601], ["O", 0.4907, 0.9995, 0.6439], ["Al", 0.8233, 0.3599, 0.8524], ["O", 0.2412, 0.96, 0.8903], ["La", 0.702, 0.1445, 0.9286], ["La", 0.5638, 0.4027, 0.9382], ["Al", 0.1729, 0.635, 0.8045], ["O", 0.9221, 0.3619, 0.8832], ["O", 0.3434, 0.6672, 0.9579], ["La", 0.5394, 0.5681, 0.8689], ["O", 0.6494, 0.8052, 0.962], ["O", 0.8413, 0.1165, 0.776], ["O", 0.8312, 0.1564, 0.644], ["O", 0.637, 0.268, 0.8521], ["O", 0.164, 0.9456, 0.7775], ["O", 0.654, 0.1803, 0.7519], ["O", 0.1431, 0.4634, 0.796], ["Al", 0.9757, 0.6459, 0.9505], ["La", 0.2552, 0.6433, 0.742], ["O", 0.6088, 0.8187, 0.6944], ["La", 0.0407, 0.7239, 0.8712], ["La", 0.5366, 0.7592, 0.8029], ["O", 0.947, 0.6596, 0.9149], ["O", 0.032, 0.8754, 0.8338]]}, "structure_after_r2scan": {"lattice_angstrom": [[9.567, 5.524, 0.0], [-9.567, 5.524, 0.0], [0.0, 0.0, 46.648]], "sites_fractional": [["Ga", 0.9997, 0.4998, 0.6027], ["Ga", 0.1658, 0.83, 0.6012], ["Ga", 0.997, 0.0027, 0.6001], ["Ga", 0.1789, 0.3396, 0.6053], ["Ga", 0.3313, 0.673, 0.6029], ["Ga", 0.3279, 0.1609, 0.6011], ["Ga", 0.4969, 0.4972, 0.5933], ["Ga", 0.6677, 0.8342, 0.6018], ["Ga", 0.4996, 0.0014, 0.605], ["Ga", 0.6668, 0.3409, 0.603], ["Ga", 0.8344, 0.6679, 0.5928], ["Ga", 0.8343, 0.1683, 0.6048], ["N", 0.1638, 0.6652, 0.5873], ["N", 0.3329, 0.9973, 0.5877], ["N", 0.1659, 0.1703, 0.5877], ["N", 0.3353, 0.5073, 0.5872], ["N", 0.5018, 0.8365, 0.5886], ["N", 0.4952, 0.3291, 0.5873], ["N", 0.6654, 0.6648, 0.5859], ["N", 0.831, 0.0017, 0.5877], ["N", 0.6676, 0.1719, 0.5897], ["N", 0.8342, 0.5006, 0.5866], ["N", 0.0006, 0.8359, 0.5864], ["N", 0.0058, 0.3339, 0.5901], ["Ga", 0.1661, 0.6663, 0.5461], ["Ga", 0.3344, 0.9994, 0.5463], ["Ga", 0.1669, 0.1684, 0.5463], ["Ga", 0.3303, 0.5008, 0.5454], ["Ga", 0.4997, 0.8344, 0.5469], ["Ga", 0.4995, 0.3303, 0.5451], ["Ga", 0.6663, 0.6683, 0.5438], ["Ga", 0.8329, 0.0013, 0.5462], ["Ga", 0.6667, 0.1661, 0.5476], ["Ga", 0.8338, 0.4976, 0.545], ["Ga", 0.0028, 0.836, 0.5447], ["Ga", 0.0008, 0.3324, 0.5477], ["N", 0.0, 0.5, 0.5321], ["N", 0.1667, 0.8333, 0.5321], ["N", 0.0, 0.0, 0.5321], ["N", 0.1667, 0.3333, 0.5321], ["N", 0.3333, 0.6667, 0.5321], ["N", 0.3333, 0.1667, 0.5321], ["N", 0.5, 0.5, 0.5321], ["N", 0.6667, 0.8333, 0.5321], ["N", 0.5, 0.0, 0.5321], ["N", 0.6667, 0.3333, 0.5321], ["N", 0.8333, 0.6667, 0.5321], ["N", 0.8333, 0.1667, 0.5321], ["Ga", 0.0, 0.5, 0.4901], ["Ga", 0.1667, 0.8333, 0.4901], ["Ga", 0.0, 0.0, 0.4901], ["Ga", 0.1667, 0.3333, 0.4901], ["Ga", 0.3333, 0.6667, 0.4901], ["Ga", 0.3333, 0.1667, 0.4901], ["Ga", 0.5, 0.5, 0.4901], ["Ga", 0.6667, 0.8333, 0.4901], ["Ga", 0.5, 0.0, 0.4901], ["Ga", 0.6667, 0.3333, 0.4901], ["Ga", 0.8333, 0.6667, 0.4901], ["Ga", 0.8333, 0.1667, 0.4901], ["N", 0.1667, 0.6667, 0.4764], ["N", 0.3333, 1.0, 0.4764], ["N", 0.1667, 0.1667, 0.4764], ["N", 0.3333, 0.5, 0.4764], ["N", 0.5, 0.8333, 0.4764], ["N", 0.5, 0.3333, 0.4764], ["N", 0.6667, 0.6667, 0.4764], ["N", 0.8333, 1.0, 0.4764], ["N", 0.6667, 0.1667, 0.4764], ["N", 0.8333, 0.5, 0.4764], ["N", 0.0, 0.8333, 0.4764], ["N", 1.0, 0.3333, 0.4764], ["Ga", 0.1667, 0.6667, 0.4345], ["Ga", 0.3333, 1.0, 0.4345], ["Ga", 0.1667, 0.1667, 0.4345], ["Ga", 0.3333, 0.5, 0.4345], ["Ga", 0.5, 0.8333, 0.4345], ["Ga", 0.5, 0.3333, 0.4345], ["Ga", 0.6667, 0.6667, 0.4345], ["Ga", 0.8333, 1.0, 0.4345], ["Ga", 0.6667, 0.1667, 0.4345], ["Ga", 0.8333, 0.5, 0.4345], ["Ga", 0.0, 0.8333, 0.4345], ["Ga", 1.0, 0.3333, 0.4345], ["N", 0.0, 0.5, 0.4207], ["N", 0.1667, 0.8333, 0.4207], ["N", 0.0, 0.0, 0.4207], ["N", 0.1667, 0.3333, 0.4207], ["N", 0.3333, 0.6667, 0.4207], ["N", 0.3333, 0.1667, 0.4207], ["N", 0.5, 0.5, 0.4207], ["N", 0.6667, 0.8333, 0.4207], ["N", 0.5, 0.0, 0.4207], ["N", 0.6667, 0.3333, 0.4207], ["N", 0.8333, 0.6667, 0.4207], ["N", 0.8333, 0.1667, 0.4207], ["Ga", 0.0, 0.5, 0.3788], ["Ga", 0.1667, 0.8333, 0.3788], ["Ga", 0.0, 0.0, 0.3788], ["Ga", 0.1667, 0.3333, 0.3788], ["Ga", 0.3333, 0.6667, 0.3788], ["Ga", 0.3333, 0.1667, 0.3788], ["Ga", 0.5, 0.5, 0.3788], ["Ga", 0.6667, 0.8333, 0.3788], ["Ga", 0.5, 0.0, 0.3788], ["Ga", 0.6667, 0.3333, 0.3788], ["Ga", 0.8333, 0.6667, 0.3788], ["Ga", 0.8333, 0.1667, 0.3788], ["N", 0.1667, 0.6667, 0.3651], ["N", 0.3333, 1.0, 0.3651], ["N", 0.1667, 0.1667, 0.3651], ["N", 0.3333, 0.5, 0.3651], ["N", 0.5, 0.8333, 0.3651], ["N", 0.5, 0.3333, 0.3651], ["N", 0.6667, 0.6667, 0.3651], ["N", 0.8333, 1.0, 0.3651], ["N", 0.6667, 0.1667, 0.3651], ["N", 0.8333, 0.5, 0.3651], ["N", 0.0, 0.8333, 0.3651], ["N", 1.0, 0.3333, 0.3651], ["H", 0.3333, 1.0, 0.3432], ["H", 0.1667, 0.1667, 0.3432], ["H", 0.3333, 0.5, 0.3432], ["H", 0.5, 0.8333, 0.3432], ["H", 0.6667, 0.6667, 0.3432], ["H", 0.6667, 0.1667, 0.3432], ["H", 0.8333, 0.5, 0.3432], ["H", 0.0, 0.8333, 0.3432], ["H", 1.0, 0.3333, 0.3432], ["Ga", 0.0018, 0.4986, 1.0], ["Ga", 0.1624, 0.8309, 0.0004], ["Ga", 0.9989, 0.995, 0.999], ["Ga", 0.1684, 0.3317, 0.0058], ["Ga", 0.3321, 0.6687, 0.9985], ["Ga", 0.3405, 0.1689, 0.9937], ["Ga", 0.4984, 0.4996, 0.0035], ["Ga", 0.666, 0.8327, 0.0011], ["Ga", 0.504, 0.9997, 0.9985], ["Ga", 0.6742, 0.3293, 0.9986], ["Ga", 0.8277, 0.6614, 0.0031], ["Ga", 0.8357, 0.1637, 0.0008], ["N", 0.1677, 0.6659, 0.0138], ["N", 0.3336, 0.001, 0.0114], ["N", 0.1709, 0.1646, 0.0118], ["N", 0.33, 0.5014, 0.0148], ["N", 0.498, 0.8317, 0.014], ["N", 0.5039, 0.3314, 0.0123], ["N", 0.6649, 0.666, 0.0157], ["N", 0.835, 0.9976, 0.0142], ["N", 0.6699, 0.1639, 0.014], ["N", 0.8352, 0.4958, 0.0146], ["N", 0.9973, 0.8316, 0.0146], ["N", 0.002, 0.3331, 0.0141], ["Ga", 0.1673, 0.6668, 0.0553], ["Ga", 0.3339, 0.0008, 0.0541], ["Ga", 0.168, 0.1645, 0.0551], ["Ga", 0.3336, 0.502, 0.0566], ["Ga", 0.4994, 0.8335, 0.0553], ["Ga", 0.5005, 0.3315, 0.0546], ["Ga", 0.667, 0.6674, 0.0566], ["Ga", 0.8334, 0.9993, 0.0556], ["Ga", 0.6665, 0.1661, 0.0554], ["Ga", 0.833, 0.4986, 0.0558], ["Ga", 1.0, 0.8334, 0.0559], ["Ga", 0.9991, 0.3337, 0.0562], ["N", 0.0, 0.5, 0.0694], ["N", 0.1667, 0.8333, 0.0694], ["N", 0.0, 0.0, 0.0694], ["N", 0.1667, 0.3333, 0.0694], ["N", 0.3333, 0.6667, 0.0694], ["N", 0.3333, 0.1667, 0.0694], ["N", 0.5, 0.5, 0.0694], ["N", 0.6667, 0.8333, 0.0694], ["N", 0.5, 0.0, 0.0694], ["N", 0.6667, 0.3333, 0.0694], ["N", 0.8333, 0.6667, 0.0694], ["N", 0.8333, 0.1667, 0.0694], ["Ga", 0.0, 0.5, 0.1114], ["Ga", 0.1667, 0.8333, 0.1114], ["Ga", 0.0, 0.0, 0.1114], ["Ga", 0.1667, 0.3333, 0.1114], ["Ga", 0.3333, 0.6667, 0.1114], ["Ga", 0.3333, 0.1667, 0.1114], ["Ga", 0.5, 0.5, 0.1114], ["Ga", 0.6667, 0.8333, 0.1114], ["Ga", 0.5, 0.0, 0.1114], ["Ga", 0.6667, 0.3333, 0.1114], ["Ga", 0.8333, 0.6667, 0.1114], ["Ga", 0.8333, 0.1667, 0.1114], ["N", 0.1667, 0.6667, 0.1251], ["N", 0.3333, 1.0, 0.1251], ["N", 0.1667, 0.1667, 0.1251], ["N", 0.3333, 0.5, 0.1251], ["N", 0.5, 0.8333, 0.1251], ["N", 0.5, 0.3333, 0.1251], ["N", 0.6667, 0.6667, 0.1251], ["N", 0.8333, 1.0, 0.1251], ["N", 0.6667, 0.1667, 0.1251], ["N", 0.8333, 0.5, 0.1251], ["N", 0.0, 0.8333, 0.1251], ["N", 1.0, 0.3333, 0.1251], ["Ga", 0.1667, 0.6667, 0.167], ["Ga", 0.3333, 1.0, 0.167], ["Ga", 0.1667, 0.1667, 0.167], ["Ga", 0.3333, 0.5, 0.167], ["Ga", 0.5, 0.8333, 0.167], ["Ga", 0.5, 0.3333, 0.167], ["Ga", 0.6667, 0.6667, 0.167], ["Ga", 0.8333, 1.0, 0.167], ["Ga", 0.6667, 0.1667, 0.167], ["Ga", 0.8333, 0.5, 0.167], ["Ga", 0.0, 0.8333, 0.167], ["Ga", 1.0, 0.3333, 0.167], ["N", 0.0, 0.5, 0.1808], ["N", 0.1667, 0.8333, 0.1808], ["N", 0.0, 0.0, 0.1808], ["N", 0.1667, 0.3333, 0.1808], ["N", 0.3333, 0.6667, 0.1808], ["N", 0.3333, 0.1667, 0.1808], ["N", 0.5, 0.5, 0.1808], ["N", 0.6667, 0.8333, 0.1808], ["N", 0.5, 0.0, 0.1808], ["N", 0.6667, 0.3333, 0.1808], ["N", 0.8333, 0.6667, 0.1808], ["N", 0.8333, 0.1667, 0.1808], ["Ga", 0.0, 0.5, 0.2227], ["Ga", 0.1667, 0.8333, 0.2227], ["Ga", 0.0, 0.0, 0.2227], ["Ga", 0.1667, 0.3333, 0.2227], ["Ga", 0.3333, 0.6667, 0.2227], ["Ga", 0.3333, 0.1667, 0.2227], ["Ga", 0.5, 0.5, 0.2227], ["Ga", 0.6667, 0.8333, 0.2227], ["Ga", 0.5, 0.0, 0.2227], ["Ga", 0.6667, 0.3333, 0.2227], ["Ga", 0.8333, 0.6667, 0.2227], ["Ga", 0.8333, 0.1667, 0.2227], ["N", 0.1667, 0.6667, 0.2364], ["N", 0.3333, 1.0, 0.2364], ["N", 0.1667, 0.1667, 0.2364], ["N", 0.3333, 0.5, 0.2364], ["N", 0.5, 0.8333, 0.2364], ["N", 0.5, 0.3333, 0.2364], ["N", 0.6667, 0.6667, 0.2364], ["N", 0.8333, 1.0, 0.2364], ["N", 0.6667, 0.1667, 0.2364], ["N", 0.8333, 0.5, 0.2364], ["N", 0.0, 0.8333, 0.2364], ["N", 1.0, 0.3333, 0.2364], ["H", 0.3333, 1.0, 0.2583], ["H", 0.1667, 0.1667, 0.2583], ["H", 0.3333, 0.5, 0.2583], ["H", 0.5, 0.8333, 0.2583], ["H", 0.6667, 0.6667, 0.2583], ["H", 0.6667, 0.1667, 0.2583], ["H", 0.8333, 0.5, 0.2583], ["H", 0.0, 0.8333, 0.2583], ["H", 1.0, 0.3333, 0.2583], ["O", 0.3621, 0.1904, 0.9545], ["O", 0.0602, 0.1285, 0.746], ["La", 0.2474, 0.177, 0.9047], ["Al", 0.1568, 0.0169, 0.8112], ["La", 0.3168, 0.2578, 0.6818], ["La", 0.1077, 0.454, 0.6734], ["O", 0.4633, 0.7443, 0.853], ["O", 0.8207, 0.1086, 0.7162], ["Al", 0.2949, 0.6571, 0.8671], ["Al", 0.0038, 0.2165, 0.7229], ["La", 0.6629, 0.2134, 0.6691], ["O", 0.4248, 0.2696, 0.7678], ["O", 0.9907, 0.9932, 0.9597], ["O", 0.5684, 0.0292, 0.8097], ["O", 0.6318, 0.6111, 0.8201], ["O", 0.2637, 0.489, 0.8764], ["O", 0.1776, 0.6569, 0.8413], ["O", 0.1686, 0.9964, 0.6884], ["O", 0.5917, 0.8933, 0.755], ["La", 0.2669, 0.3515, 0.7715], ["La", 0.86, 0.6851, 0.802], ["O", 0.8549, 0.8564, 0.7673], ["O", 0.9779, 0.4979, 0.6411], ["Al", 0.949, 0.0379, 0.7756], ["Al", 0.7483, 0.096, 0.8099], ["Al", 0.1431, 0.9799, 0.6518], ["O", 0.2941, 0.1318, 0.6394], ["O", 0.4755, 0.5108, 0.9652], ["O", 0.3344, 0.0949, 0.8214], ["O", 0.8689, 0.1722, 0.9622], ["O", 0.1065, 0.1647, 0.868], ["O", 0.8579, 0.265, 0.8243], ["La", 0.8952, 0.9724, 0.8593], ["La", 0.645, 0.729, 0.7334], ["Al", 0.969, 0.1208, 0.942], ["O", 0.6829, 0.7948, 0.6388], ["O", 0.7324, 0.4675, 0.7766], ["O", 0.2494, 0.3841, 0.6424], ["La", 0.8299, 0.9727, 0.6731], ["Al", 0.4963, 0.6648, 0.949], ["O", 0.1248, 0.8002, 0.9618], ["O", 0.8182, 0.638, 0.964], ["O", 0.4669, 0.3586, 0.8935], ["O", 0.3418, 0.3877, 0.8185], ["O", 0.8618, 0.0298, 0.9123], ["La", 0.8778, 0.6059, 0.6726], ["La", 0.5363, 0.3543, 0.813], ["O", 0.2268, 0.6935, 0.8978], ["O", 0.5637, 0.6472, 0.9164], ["La", 0.4033, 0.0126, 0.7717], ["O", 0.2972, 0.873, 0.7306], ["O", 0.3242, 0.7698, 0.7896], ["O", 0.5058, 0.4843, 0.7008], ["La", 0.8997, 0.3885, 0.7736], ["La", 0.3124, 0.8451, 0.6785], ["O", 0.8031, 0.7554, 0.8782], ["La", 0.0961, 0.4557, 0.9169], ["O", 0.9966, 0.981, 0.639], ["O", 0.1231, 0.2719, 0.9327], ["O", 0.058, 0.3873, 0.7356], ["La", 0.3237, 0.8871, 0.9296], ["La", 0.8113, 0.7982, 0.9275], ["La", 0.4849, 0.6335, 0.6656], ["O", 0.0855, 0.2352, 0.6901], ["Al", 0.7098, 0.0659, 0.7464], ["O", 0.6657, 0.3855, 0.6403], ["O", 0.4281, 0.5889, 0.7608], ["O", 0.0782, 0.6736, 0.6969], ["La", 0.6036, 0.3638, 0.7318], ["La", 0.4542, 0.0307, 0.8543], ["O", 0.0686, 0.1166, 0.8048], ["O", 0.7582, 0.9521, 0.8216], ["O", 0.7885, 0.4123, 0.6992], ["O", 0.0358, 0.6323, 0.7805], ["La", 0.067, 0.8693, 0.7305], ["O", 0.8508, 0.7744, 0.7024], ["O", 0.6865, 0.3149, 0.9594], ["O", 0.5203, 0.0035, 0.9598], ["O", 0.1418, 0.8289, 0.6403], ["O", 0.317, 0.6757, 0.6415], ["O", 0.3102, 0.6252, 0.6967], ["O", 0.521, 0.0137, 0.8996], ["La", 0.1281, 0.3384, 0.8392], ["O", 0.8683, 0.5292, 0.8391], ["O", 0.4798, 0.1942, 0.6972], ["O", 0.0045, 0.5098, 0.9604], ["O", 0.4916, 0.0036, 0.6439], ["Al", 0.8156, 0.3584, 0.852], ["O", 0.2302, 0.9626, 0.8914], ["La", 0.6996, 0.144, 0.9278], ["La", 0.57, 0.4095, 0.9373], ["Al", 0.1659, 0.6397, 0.8041], ["O", 0.9114, 0.3594, 0.8832], ["O", 0.3442, 0.6707, 0.9582], ["La", 0.5396, 0.5799, 0.8687], ["O", 0.6506, 0.8091, 0.9624], ["O", 0.8384, 0.1199, 0.7755], ["O", 0.8255, 0.1521, 0.6438], ["O", 0.6301, 0.2622, 0.8513], ["O", 0.1594, 0.9503, 0.7769], ["O", 0.6516, 0.1847, 0.7517], ["O", 0.1399, 0.4705, 0.7949], ["Al", 0.9728, 0.6453, 0.9506], ["La", 0.2511, 0.6464, 0.7425], ["O", 0.61, 0.8234, 0.6939], ["La", 0.0306, 0.7226, 0.8711], ["La", 0.5319, 0.7648, 0.8027], ["O", 0.9395, 0.6541, 0.9152], ["O", 0.0312, 0.8781, 0.8333]]}, "definitions": "The barrier for holes is the channel's valence edge less the insulator's, and that for electrons is the insulator's conduction edge less the channel's. By our own rule, the glass's valence edge passes over one filled level for every 20 anions, which in oxides usually puts it 0.2 to 0.7 eV under the highest, and with nitrogen can put it further. Its conduction edge passes over up to as many empty levels that are spread over fewer than ten atoms.", "run_times": ["r²SCAN and HSE06 on the channel's crystal (4 atoms): 11 s on 16 vCPUs (Intel Xeon).", "melt, quench and vibrations of the glass with PET-MAD, 6 runs (100 atoms): 1,392 to 1,941 s each on 4 vCPUs (AMD EPYC).", "r²SCAN relaxation of the glass in the DFT code, 6 runs (100 atoms): 110 to 1,092 s each on 16 vCPUs (AMD EPYC, Intel Xeon).", "levels of the glass in the DFT code, once with HSE06 and twice with dielectric-dependent PBE0, 6 runs (100 atoms): 223 to 820 s each on 16 vCPUs (AMD EPYC, Intel Xeon).", "melt and quench of the insulator on the channel with PET-MAD, 10 runs (277 atoms): 650 to 2,382 s each on 16 vCPUs (AMD EPYC, Intel Xeon).", "r²SCAN relaxation of the stack in the DFT code, 10 runs (367 atoms): 335 to 1,178 s each on 16 vCPUs (AMD EPYC, Intel Xeon)."]}